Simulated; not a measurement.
{"formula": "C10H18N8NiO2", "space_group": "P-1", "property": "refractive index and optical absorption", "method": {"name": "r²SCAN+rVV10 by independent particles, moved to HSE06's gap, without excitons, local fields, phonons or spin–orbit coupling", "program": "dft"}, "notes": ["The onsets rest on HSE06's gap, which is too narrow in such crystals, and leave out excitons, which lower a real edge and so take back much of that error, or reverse it. In our two tests, that gap lay 0.3 and 0.4 eV above the measured edge of absorption.", "Coordinates of k are in the reciprocal axes of the conventional cell."], "caution": "Some of these results are doubtful; see the notes after them.", "structure": {"cell": {"a": 6.601, "b": 6.716, "c": 7.728, "alpha": 74.09, "beta": 82, "gamma": 80.77}, "sites": [["Ni", "1a", 0, 0, 0], ["C", "2i", 0.1302, 0.2451, 0.3849], ["C", "2i", 0.2614, 0.4045, 0.405], ["C", "2i", 0.2875, 0.0682, 0.3416], ["C", "2i", 0.3689, 0.9141, 0.8337], ["C", "2i", 0.4484, 0.3885, 0.267], ["O", "2i", 0.1615, 0.3692, 0.92], ["N", "2i", 0.1932, 0.1864, 0.9089], ["N", "2i", 0.2048, 0.8231, 0.9121], ["N", "2i", 0.3697, 0.1213, 0.8311], ["N", "2i", 0.4642, 0.1755, 0.2479], ["H", "2i", 0.0287, 0.189, 0.507], ["H", "2i", 0.0364, 0.3141, 0.2726], ["H", "2i", 0.1795, 0.5626, 0.378], ["H", "2i", 0.2023, 0.6713, 0.9159], ["H", "2i", 0.2334, 0.9878, 0.2549], ["H", "2i", 0.3103, 0.3623, 0.5411], ["H", "2i", 0.3329, 0.9509, 0.4642], ["H", "2i", 0.4268, 0.5016, 0.1369], ["H", "2i", 0.4093, 0.5868, 0.6891]], "relaxed_in": "r²SCAN+rVV10", "starting_structure": "a measured one from the Crystallography Open Database"}, "values": {"refractive_index_at_long_wavelengths": 1.81, "electronic_permittivity": 3.28, "refractive_index_at_589_nm": 1.88, "refractive_index_at_589_nm_by_polarisation": {"at 28° from c": 1.58, "at 19° from b": 1.92, "at 40° from a": 2.11}, "birefringence_at_long_wavelengths": 0.428, "birefringence_at_589_nm": 0.529, "abbe_number": 11, "onset_of_direct_absorption_at_1_per_μm_eV": 3.09, "onset_above_band_gap_eV": 0.14, "onset_of_direct_absorption_at_10_per_μm_eV": 3.09, "direct_absorption_at_589_nm_per_μm": 0, "efficiency_of_an_ideal_solar_cell_0.5_μm_thick_by_direct_absorption_percent": 2.5}, "ground_state": {"method": "r²SCAN+rVV10", "program": "dft", "energy_above_hull_meV_per_atom": 242, "magnetic_order": "none"}, "notes_on_the_results": {"notes": ["The shift to HSE06's gap, of 1.41 eV, is probably set by d or f levels. It would then be false for the other transitions, and this spectrum far from the real one.", "Every transition is moved up by 1.41 eV, which makes the least direct gap 3.09 eV, as in HSE06. The band gap in HSE06 is 2.95 eV, and without phonons nothing is absorbed between the two.", "The transition across r²SCAN+rVV10's least direct gap, at a point near k = (0.08, −0.17, 0.03), is weak: its Kane energy 2|p|²/m is 0.18 eV, as a mean over polarisations. The first transition at that point whose mean Kane energy is 1 eV or more lies 2.56 eV higher. But absorption is strong just above that gap, so the transition across the least direct gap doesn't describe the edge.", "Some polarisation reaches 1 per μm at 3.09 eV, and each has done so by 3.86 eV. But they don't all reach it at once until 4.39 eV.", "Up to 10 eV, the mean ε₂, smoothed by 0.1 eV, has 7 peaks, of which the lowest in energy and the most prominent are 0.30 at 3.7 eV, 2.7 at 4.3 eV, 5.9 at 4.9 eV and 2.3 at 5.7 eV.", "Sunlight (AM1.5G) offers 2.1 mA/cm² above the band gap of 2.95 eV, of which a film 500 nm thick on a mirror, with no reflection at its front, absorbs 1.0 by direct transitions. With only the radiative loss of a perfect absorber with that gap, a film's efficiency would be 2.5%.", "If this gap lies between the filled and the empty d levels of Ni, HSE06 may overstate it, since in pyrite it sets such levels over 1 eV farther apart than GW does (Zhang and Jiang, 2021, Front. Chem. 9, 747972). The onsets would then be too high, and the index too low.", "The remaining notes are on the crystal's structure and ground state.", "In our tests on crystals of molecules, so narrow a gap in r²SCAN+rVV10 was typically 40 to 50% narrower than HSE06's."], "on_the_method": {"known_error": "In our test on pyrite, in which so large a shift was set by d levels, this method put the edge of absorption over 1 eV too high."}}, "run_times": {"this_property": ["HSE06 single point with band energies (39 atoms, 36 k-points, bands at 8 k-points): 27 s on 16 vCPUs (AMD EPYC).", "r²SCAN+rVV10 single point with independent-particle optics (39 atoms, 60 k-points, 155 bands, k·p interpolation between the k-points): 28 s on 16 vCPUs (AMD EPYC).", "r²SCAN+rVV10 single point with independent-particle optics (39 atoms, 60 k-points, 1 k-point for the optics, 54 empty bands): 25 s on 16 vCPUs (AMD EPYC).", "Together these used 21 vCPU-minutes."]}}